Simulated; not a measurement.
{"formula": "Na3CuSb3", "space_group": "C2/m", "property": "plasma frequency and Fermi velocity", "method": {"name": "r²SCAN+rVV10", "program": "The DFT code and BoltzTraP2 26.3.1", "known_error": "In our tests on 28 metals, its plasma frequencies missed the measured ones by 13% in the median and were mostly too high, most of all in the magnets Fe and FeSn, at 1.7 and 2.6 times the measured."}, "notes": ["BoltzTraP2 interpolated the bands from 481 irreducible k-points. The sums over the Fermi surface are at 300 K, without spin–orbit coupling. The plasma frequency is Drude's, unscreened. All electrons are taken to have one mean free path λ, which isn't calculated. Correlations that make electrons heavier are left out."], "structure": {"cell": {"a": 11.144, "b": 4.638, "c": 14.754, "beta": 110.53}, "sites": [["Na", "4i", 0.0237, 0, 0.3814], ["Na", "4i", 0.0906, 0, 0.9136], ["Na", "4i", 0.2494, 0, 0.233], ["Cu", "4i", 0.256, 0, 0.5974], ["Sb", "4i", 0.3617, 0, 0.4582], ["Sb", "4i", 0.3803, 0, 0.9222], ["Sb", "4i", 0.4538, 0, 0.7564]], "relaxed_in": "r²SCAN+rVV10", "starting_structure": "a calculated one from the Alexandria database"}, "values": {"plasma_frequency_eV": 2.66, "rms_fermi_velocity_1e5_m_per_s": 5.52, "resistivity_times_mean_free_path_1e-16_ohm_m2": 39.0, "lowest_plasma_frequency_eV": 1.89, "highest_plasma_frequency_eV": 3.51, "resistivity_times_mean_free_path_along_best_axis_1e-16_ohm_m2": 23.0, "resistivity_times_mean_free_path_along_worst_axis_1e-16_ohm_m2": 75.8}, "ground_state": {"method": "r²SCAN+rVV10", "program": "dft", "energy_above_hull_meV_per_atom": 28, "magnetic_order": "none"}, "notes_on_the_results": {"notes": ["The plasma frequency is 3.51 eV along b, 2.32 at 7° from the normal to the bc plane and 1.89 at 7° from c, with a root mean square of 2.66. On their own k-mesh, these sums have 0.23 states per eV and atom at the Fermi level.", "The resistivity times λ is 23.0 × 10⁻¹⁶ Ω m² along b, 49.6 at 4° from the normal to the bc plane and 75.8 at 4° from c, with a harmonic mean of 39.0."]}, "run_times": {"this_property": ["r²SCAN+rVV10 single point with band energies, 5 runs (14 atoms, 144 k-points): from 37 s (bands at 69 k-points) to 82 s (bands at 195 k-points) on 16 vCPUs (Intel Xeon), summing to 4.7 min.", "BoltzTraP2, band interpolation and Boltzmann transport, 3 runs (14 atoms, 5 bands): from 2 s (69 irreducible k-points) to 3 s (481 irreducible k-points) on 4 vCPUs (AMD EPYC), summing to 7 s.", "Together these used 75 vCPU-minutes."]}}